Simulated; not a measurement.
{"formula": "Na2Pd3S4", "space_group": "Fddd", "property": "spin–orbit splittings at the band edges", "method": {"name": "r²SCAN with spin–orbit coupling", "program": "dft", "known_error": "In our tests on 11 semiconductors with no atom heavier than tellurium, r²SCAN's split-off energies were typically 5% under the measured ones (in Carrier and Wei, arXiv:cond-mat/0403409), while its gaps are usually too narrow, and its spin splittings have had only one test against measurement (Sakano et al., arXiv:1205.3005)."}, "notes": ["The bands, and so the gap, were made self-consistent with spin–orbit coupling, with no atom moved.", "The crystal has an inversion, which with time reversal keeps every level twofold, so no band's spins are split.", "Coordinates of k are in the reciprocal axes of the conventional cell."], "caution": "The crystal's structure or ground state is in some doubt; see the notes after the results.", "structure": {"origin_choice": 2, "cell": {"a": 6.536, "b": 9.847, "c": 23.125}, "sites": [["Na", "16g", 0.125, 0.125, 0.5464], ["Pd", "8a", 0.125, 0.125, 0.125], ["Pd", "16g", 0.125, 0.125, 0.3732], ["S", "32h", 0.1154, 0.3064, 0.0581]], "relaxed_in": "r²SCAN", "starting_structure": "a calculated one from the Open Quantum Materials Database"}, "values": {"r²SCAN_gap_without_the_coupling_eV": 0.8, "r²SCAN_gap_with_the_coupling_eV": 0.8, "valence_top_at": "near k = (0, 0, 0.5)", "conduction_bottom_at": "Γ", "valence_spin_splitting_meV": 0, "valence_spin_splitting_coefficient_α_eV_Å": 0, "conduction_spin_splitting_meV": 0, "conduction_spin_splitting_coefficient_α_eV_Å": 0}, "ground_state": {"method": "r²SCAN", "program": "dft", "energy_above_hull_meV_per_atom": 69, "magnetic_order": "none"}, "notes_on_the_results": {"notes": ["Without the coupling, neither edge is a threefold level that lies clear of the other bands, so no split-off energy is given.", "The remaining notes are on the crystal's structure and ground state.", "The crystal lies 69 meV per atom above another structure of this formula, one from our own calculations in space group Immm.", "At its size, the gap in r²SCAN is typically 20 to 40% too narrow, by our tests, and can be under half the real one."]}, "run_times": {"this_property": ["r²SCAN+SOC single point with band energies (18 atoms, 48 k-points, with a search for the band edges over many further k-points): 28 s on 16 vCPUs (Intel Xeon)."]}}